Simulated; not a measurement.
{"formula": "Ca2Pt3Al4Si", "space_group": "P-4m2", "property": "relaxed structure and formation energy", "method": {"name": "r²SCAN", "program": "our DFT code", "known_error": "On alloys and other crystals with few anions or none in our tests, it missed measured formation enthalpies by 0.05 eV per atom and volumes by 1.5% on average. Its competing phases and elements may have used any of our builds. Put on one zero, their energies agreed within 0.13 meV per atom in nine of ten, but about one magnetic run in fifty ended in another state."}, "notes": ["A learned potential took the relaxation's first steps, and DFT finished it. No distortion of lower symmetry was looked for, except any that an order of spins or orbitals brings, so the crystal may be unstable against one.", "The values with spin–orbit coupling rest on a further run, with no atom moved. All the others leave it out. In our tests on six compounds, our DFT code and VASP differed by 0.01 eV per atom on average in the coupling's effect on the formation energy.", "The hull is built from a list of measured and predicted phases of these elements, in the same method. Most of those were relaxed by a learned potential and then loosely by DFT, which in a few left the potential's cell as it was.", "In our tests the cohesive energies of 22 transition metals missed by 0.4 eV per atom on average, and a compound carries its elements' errors in proportion.", "The states at the Fermi level are averaged over about 0.1 eV.", "A label such as Pt1 counts that element's sites, in the structure's order.", "The formation energy is relative to fcc Ca, fcc Pt, fcc Al and diamond Si.", "Our list of phases has no other structure of this formula, so none was compared."], "values": {"formation_energy_eV_per_atom": -0.916, "energy_above_hull_meV_per_atom": 87, "cohesive_energy_eV_per_atom": 4.94, "band_gap_eV": 0.0, "states_at_fermi_level_per_eV_per_atom": 0.42, "unenhanced_sommerfeld_coefficient_mJ_per_K2_per_mol_of_atoms": 0.99, "density_g_per_cm3": 7.15, "volume_Å3_per_atom": 18.61, "magnetic_order": "none", "formation_energy_with_spin_orbit_eV_per_atom": -0.901, "band_gap_with_spin_orbit_eV": 0.0, "states_at_fermi_level_with_spin_orbit_per_eV_per_atom": 0.41, "dimensions_of_bonding": 3, "is_polar": false, "nearest_neighbours_Å": {"Pt–Al": 2.49, "Al–Si": 2.53, "Ca–Al": 3.18}, "neighbours": {"Ca": "8 Al (4 at 3.18 and 4 at 3.42 Å), 6 Pt (4 at 3.22 and 2 at 3.36 Å) and 2 Si at 3.36 Å", "Pt1": "4 Al at 2.53 Å, 4 Si at 2.95 Å and 4 Ca at 3.36 Å [distorted cuboctahedron]", "Pt2": "5 Al (1 at 2.49 and 4 at 2.52 Å) and 4 Ca at 3.22 Å", "Al1 and Al2": "4 Pt at 2.52 Å, 4 Al at 2.95 Å and 4 Ca at 3.42 Å [distorted cuboctahedron]", "Al3": "3 Pt (1 at 2.49 and 2 at 2.53 Å), 2 Si at 2.53 Å and 4 Ca at 3.18 Å", "Si": "4 Al at 2.53 Å, 4 Pt at 2.95 Å and 4 Ca at 3.36 Å [distorted cuboctahedron]"}, "lowest_mixture_of_other_formulas": [{"formula": "CaPt3Al5", "space_group": "Pnma", "share_of_atoms": 0.45, "formation_energy_eV_per_atom": -1.036, "structure_is_by_analogy": true}, {"formula": "CaPtSi", "space_group": "P2_13", "share_of_atoms": 0.225, "formation_energy_eV_per_atom": -1.071, "structure_is_from": "the Materials Project"}, {"formula": "CaPtAl2", "space_group": "Cmcm", "share_of_atoms": 0.2, "formation_energy_eV_per_atom": -0.933, "structure_is_by_analogy": true}, {"formula": "CaPtAl2Si", "space_group": "I4mm", "share_of_atoms": 0.125, "formation_energy_eV_per_atom": -0.872, "structure_is_by_analogy": true}], "energy_above_that_mixture_meV_per_atom": 87}, "structure": {"cell": {"a": 4.176, "c": 10.671}, "sites": [["Ca", "2g", 0, 0.5, 0.2465], ["Pt", "1a", 0, 0, 0], ["Pt", "2g", 0, 0.5, 0.632], ["Al", "1c", 0.5, 0.5, 0.5], ["Al", "1d", 0, 0, 0.5], ["Al", "2g", 0, 0.5, 0.8654], ["Si", "1b", 0.5, 0.5, 0]], "relaxed_in": "r²SCAN", "before_relaxation": {"source": "a calculated one from the Alexandria database", "space_group": "P-4m2", "cell": {"a": 4.221, "c": 10.631}, "sites": [["Ca", "2g", 0, 0.5, 0.2466], ["Pt", "1a", 0, 0, 0], ["Pt", "2g", 0, 0.5, 0.6316], ["Al", "1c", 0.5, 0.5, 0.5], ["Al", "1d", 0, 0, 0.5], ["Al", "2g", 0, 0.5, 0.8654], ["Si", "1b", 0.5, 0.5, 0]]}}, "repeats": [{"of": "relaxation and ground state", "report": ["VASP relaxed Ca₂Pt₃Al₄Si again in r²SCAN, from our DFT code's structure but with its own starting spins, with VASP's own PAW files and energies of the elements. Our DFT code's values are in brackets.", "It has space group P-4m2, with a = 4.168 Å (4.176 Å), c = 10.679 Å (10.671 Å), and no atom shifted by more than 0.008 Å within the cell.", "Formation energy: −0.917 eV per atom (−0.916).", "Volume: 18.55 Å³ per atom (18.61).", "Gap: 0.00 eV (0.00)."], "run_times": {"this_calculation": ["The learned potential PET-OMat, finite-difference Hessian to precondition DFT's relaxation, 2 runs (10 atoms): 8 to 9 s each on 4 vCPUs (AMD EPYC)."]}}], "notes_on_the_results": {"notes": ["No lower state came from starting with parallel spins."]}, "run_times": {"relaxation_and_ground_state": ["The learned potential PET-MAD, first guess at the structure, which DFT may not use (10 atoms): 10 s on 4 vCPUs (AMD EPYC).", "Our DFT code, r²SCAN single point, 5 runs (10 atoms): from 10 s (196 k-points, light settings) to 20 s (486 k-points) on 4 vCPUs (AMD EPYC), summing to 79 s.", "Our DFT code, r²SCAN relaxation (10 atoms, 196 k-points, 6 steps): 22 s on 4 vCPUs (AMD EPYC).", "Our DFT code, r²SCAN relaxation (10 atoms, 486 k-points, 5 steps): 16 s on 16 vCPUs (AMD EPYC).", "Our DFT code, r²SCAN single point with band energies (10 atoms, 256 k-points, bands at 126 k-points): 9 s on 16 vCPUs (AMD EPYC).", "Our DFT code, r²SCAN single point with density of states (10 atoms, 147 k-points, 1,176-point k-mesh for the density of states): 20 s on 4 vCPUs (AMD EPYC).", "Our DFT code, r²SCAN+SOC single point with density of states (10 atoms, 147 k-points, 1,176-point k-mesh for the density of states): 29 s on 16 vCPUs (AMD EPYC).", "Together these used 23 vCPU-minutes."]}}